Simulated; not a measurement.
{"material": "amorphous SiO₂/largely crystalline HfO₂ with an oxide layer of 75% Ag and 25% Be", "family": "dipole layers between amorphous silica and largely crystalline hafnia", "design": {"dopant": "Be", "codopant": "Ag", "share": 75}, "added_cations_1e14_per_cm2": {"Ag": 5.44, "Be": 1.81}, "method": "Learned potentials made this structure. NEP89 quenched the two films, and PET-MAD relaxed them, and then, with every mass set to 25 u, melted the middle of the stack at 5000 K, held it at 3200 K for 4.5 ps, cooled it to 1400 K in 9 ps and then to 100 K, and relaxed it. r²SCAN at 500 eV (PAW, Γ point, dipole correction) then relaxed it for up to 12 steps, towards 0.12 eV/Å. Atoms tagged 0 stayed where the potentials put them, and those tagged 2 moved as one body. The undoped stacks' and crystalline oxides' values were calculated beforehand in the DFT code, with the same PAW files. A threshold shift is the vacuum step of a blank, which is the same stack with a layer of HfO₂, less this stack's.", "check_against_measurements": "This method missed its check: for six elements, differences between mean shifts were 0.32 V off, where 0.25 was allowed and predicting no change gives 0.44. That supports a large change's direction, and not its size. The other quantities are unchecked. No measured shift was compared for Ag. No measured shift was compared for Be.", "limits": "There is no silicon channel, gate metal or fixed charge, and the layer was put at the interface by hand. The potentials have no explicit long-range electrostatics. PET-MAD's energies favour large dipoles more than r²SCAN's do, so it probably exaggerates differences between layers. The slab's free faces can set its gap. The melt's height is fixed by an assumed volume for each oxide, which the added thickness mostly repeats.", "note": "This is one small glass. Its step scatters from glass to glass by 0.6 to 1.2 V, depending on the layer, so only the mean of many is a prediction. A state's shares are as the DFT code divides it among the atoms, and another division would give other shares.", "zero_of_the_shifts": "The blank only adds HfO₂ to HfO₂, which should shift nothing, yet its vacuum step lies 0.26 ± 0.05 V from that of the stack with no layer, for an unknown cause. So the zero of these shifts is unsure by about that much, and those from the blank were mostly more negative than the measured ones.", "threshold_shift_of_all_cells_V": {"mean": -0.872, "standard_error": 0.078, "cells": 122, "mean_from_the_stack_with_no_layer": -0.612}, "r2SCAN": {"vacuum_step_hafnia_less_silica_eV": -0.141, "slab_gap_eV": 2.389, "highest_filled_state_shares": {"O": 0.35, "Si": 0.02, "Hf": 0.02, "Ag": 0.61, "Be": 0.0}, "lowest_empty_state_shares": {"O": 0.45, "Si": 0.16, "Hf": 0.03, "Ag": 0.36, "Be": 0.0}, "threshold_shift_V": -1.65, "largest_force_left_eV_per_angstrom": 1.235, "dopants": {"Ag": {"effective_coordination_number": 2.54, "oxygen_bond_angstrom": 2.194, "share_of_its_oxygens_on_Si": 0.7, "share_of_its_oxygens_on_Hf": 0.6}, "Be": {"effective_coordination_number": 2.97, "oxygen_bond_angstrom": 1.54, "share_of_its_oxygens_on_Si": 0.0, "share_of_its_oxygens_on_Hf": 1.0}}, "Si_O_Si_bridges": 44, "oxygens_on_one_Si": 8, "O_O_bonds": 0}, "structure_from_the_learned_potentials": {"cell_angstrom": [10.5, 10.5, 28.0], "elements": "O O Si O Si O Si O O O O Si O Si O O Si O O O O O O Si O O O O Si O O O Si Si Si O O Si O O Si O Si O O Si Si O O Si O Si Si O Si Si O O O O O O O O O O O Si O O Si Si Hf O O Hf O Hf Hf O O O O O O Hf O Hf O O O O O Hf Hf O Hf Hf O O Hf Hf O O Hf Hf Hf O O Hf O Hf O O O O O O Hf Hf O O O Hf O Hf O O O O O O O O O O O O Hf O O O Hf Hf Ag Ag O O Ag Ag Ag O Be Be Ag O O", "tags": "1110001100010010101011111100111101111010010011000101000010111001101101012222221122122222112122221221112112112121112222121212112111211111211211211111111111111", "positions_angstrom": [[7.392, 2.985, 10.308], [3.626, 5.331, 9.964], [0.399, 6.212, 10.677], [10.055, 2.446, 8.848], [4.059, 4.326, 5.898], [10.076, 6.903, 7.69], [3.225, 6.044, 11.395], [8.197, 1.337, 12.296], [9.13, 8.247, 5.811], [6.52, 6.773, 7.653], [8.006, 0.011, 5.743], [4.318, 8.804, 10.496], [5.602, 4.932, 5.832], [1.937, 6.441, 5.59], [1.087, 7.289, 9.638], [5.473, 0.71, 6.48], [9.876, 6.737, 16.121], [7.048, 4.171, 7.885], [7.055, 6.943, 12.123], [9.766, 10.467, 7.596], [8.826, 0.345, 9.984], [5.579, 8.12, 9.766], [3.585, 9.607, 9.287], [2.95, 0.6, 9.259], [4.924, 3.257, 9.109], [9.673, 6.873, 11.479], [3.003, 5.303, 5.052], [2.064, 6.485, 7.215], [8.94, 0.105, 11.575], [6.91, 3.59, 12.887], [2.061, 3.391, 9.167], [0.771, 6.139, 15.633], [3.913, 1.186, 6.324], [8.225, 7.624, 11.317], [6.494, 3.288, 9.066], [4.615, 9.859, 11.725], [1.611, 5.861, 11.677], [9.46, 9.825, 6.106], [9.68, 8.22, 16.738], [7.665, 1.368, 7.938], [1.809, 9.397, 5.847], [8.063, 7.703, 9.668], [6.841, 5.403, 6.829], [6.835, 9.361, 7.856], [8.294, 9.168, 11.909], [0.568, 3.288, 9.823], [6.793, 7.977, 8.712], [0.389, 10.054, 5.322], [3.007, 0.001, 5.615], [4.157, 1.001, 11.958], [3.948, 2.685, 5.606], [3.484, 4.114, 8.933], [1.074, 7.456, 8.05], [0.328, 6.162, 5.285], [9.141, 1.09, 8.612], [9.542, 6.713, 6.163], [4.217, 1.619, 13.551], [3.537, 4.511, 7.378], [3.656, 1.476, 10.415], [5.693, 1.579, 11.618], [10.468, 4.792, 9.982], [3.166, 1.264, 7.77], [1.465, 8.93, 7.41], [0.72, 2.505, 11.243], [3.468, 7.632, 11.173], [2.218, 7.992, 5.085], [10.48, 0.077, 12.024], [7.02, 2.388, 11.891], [8.254, 5.712, 6.05], [1.42, 0.472, 9.821], [6.946, 0.243, 6.986], [1.198, 0.932, 11.406], [9.883, 8.807, 22.511], [2.88, 2.31, 20.942], [8.129, 4.714, 22.938], [8.132, 0.9, 21.422], [9.878, 2.312, 20.939], [4.631, 0.9, 21.426], [4.599, 5.236, 17.502], [8.158, 1.151, 19.287], [2.88, 7.558, 20.926], [1.132, 9.952, 22.943], [8.028, 6.394, 19.253], [8.135, 9.956, 22.943], [9.882, 5.03, 21.123], [6.382, 8.809, 22.515], [6.38, 10.285, 21.133], [1.133, 6.146, 21.406], [8.256, 8.949, 19.009], [1.229, 1.113, 19.126], [4.628, 9.955, 22.948], [4.67, 8.924, 19.014], [9.887, 7.558, 20.923], [2.882, 3.563, 22.524], [6.381, 3.566, 22.519], [8.129, 2.27, 22.895], [3.002, 2.543, 18.718], [9.88, 3.564, 22.521], [9.883, 10.284, 21.127], [8.518, 6.019, 15.607], [3.028, 0.954, 15.043], [8.058, 10.448, 17.669], [4.633, 2.268, 22.899], [4.645, 3.698, 19.037], [7.839, 5.23, 17.508], [1.132, 0.899, 21.421], [10.006, 2.469, 18.721], [1.177, 6.411, 19.26], [1.131, 7.51, 22.881], [9.868, 7.675, 18.86], [1.132, 4.708, 22.939], [1.307, 5.066, 17.591], [2.939, 3.996, 17.204], [4.116, 9.839, 15.502], [6.382, 5.031, 21.118], [8.134, 7.516, 22.877], [6.377, 2.311, 20.938], [2.883, 5.028, 21.125], [2.838, 7.9, 18.856], [8.132, 6.149, 21.404], [1.202, 3.666, 19.108], [4.633, 4.712, 22.939], [8.287, 3.629, 18.737], [2.881, 8.807, 22.513], [0.072, 3.358, 16.899], [6.376, 7.848, 18.83], [1.127, 2.265, 22.896], [4.632, 6.429, 19.268], [4.658, 5.552, 15.452], [6.303, 3.964, 17.198], [6.383, 7.561, 20.925], [2.881, 6.572, 17.358], [9.671, 1.064, 17.117], [3.571, 1.558, 16.876], [6.46, 1.185, 17.335], [0.893, 8.925, 19.072], [4.635, 7.515, 22.877], [6.454, 9.211, 17.222], [6.384, 2.586, 18.779], [2.881, 10.283, 21.13], [2.72, 9.696, 17.777], [4.619, 1.156, 19.239], [4.632, 6.147, 21.404], [4.7, 10.355, 17.506], [5.954, 8.802, 13.281], [2.391, 5.793, 14.247], [1.161, 1.369, 15.236], [9.856, 5.927, 17.64], [4.707, 3.649, 14.26], [8.254, 4.656, 14.024], [5.966, 6.133, 13.774], [6.314, 6.517, 17.342], [0.144, 1.948, 16.174], [1.492, 10.214, 18.515], [4.274, 7.714, 15.381], [3.917, 5.45, 12.68], [2.453, 0.63, 12.375]]}, "structure_after_r2SCAN": {"cell_angstrom": [10.5, 10.5, 28.0], "elements": "O O Si O Si O Si O O O O Si O Si O O Si O O O O O O Si O O O O Si O O O Si Si Si O O Si O O Si O Si O O Si Si O O Si O Si Si O Si Si O O O O O O O O O O O Si O O Si Si Hf O O Hf O Hf Hf O O O O O O Hf O Hf O O O O O Hf Hf O Hf Hf O O Hf Hf O O Hf Hf Hf O O Hf O Hf O O O O O O Hf Hf O O O Hf O Hf O O O O O O O O O O O O Hf O O O Hf Hf Ag Ag O O Ag Ag Ag O Be Be Ag O O", "tags": "1110001100010010101011111100111101111010010011000101000010111001101101012222221122122222112122221221112112112121112222121212112111211111211211211111111111111", "positions_angstrom": [[7.432, 2.927, 10.258], [3.559, 5.458, 9.839], [0.449, 6.202, 10.666], [10.055, 2.446, 8.848], [4.059, 4.326, 5.898], [10.076, 6.903, 7.69], [3.27, 6.012, 11.356], [8.228, 1.255, 12.266], [9.13, 8.247, 5.811], [6.52, 6.773, 7.653], [8.006, 0.011, 5.743], [4.333, 8.742, 10.498], [5.602, 4.932, 5.832], [1.937, 6.441, 5.59], [1.095, 7.319, 9.642], [5.473, 0.71, 6.48], [10.961, 5.721, 16.33], [7.048, 4.171, 7.885], [7.054, 7.002, 12.063], [9.766, 10.467, 7.596], [8.915, 0.325, 9.987], [5.558, 8.04, 9.731], [3.497, 9.453, 9.283], [3.059, 0.524, 9.243], [4.931, 3.359, 9.179], [9.681, 6.792, 11.45], [3.003, 5.303, 5.052], [2.064, 6.485, 7.215], [9.093, 0.079, 11.575], [7.316, 3.685, 12.809], [2.099, 3.367, 9.19], [1.863, 5.131, 15.854], [3.913, 1.186, 6.324], [8.278, 7.622, 11.296], [6.491, 3.298, 9.07], [4.76, 9.787, 11.677], [1.662, 5.82, 11.663], [9.46, 9.825, 6.106], [10.764, 7.212, 16.916], [7.665, 1.368, 7.938], [1.809, 9.397, 5.847], [8.08, 7.752, 9.654], [6.841, 5.403, 6.829], [6.835, 9.361, 7.856], [8.529, 9.121, 11.917], [0.578, 3.314, 9.789], [6.793, 7.977, 8.712], [0.389, 10.054, 5.322], [3.007, 0.001, 5.615], [4.313, 0.898, 11.945], [3.948, 2.685, 5.606], [3.479, 4.151, 8.931], [1.074, 7.456, 8.05], [0.328, 6.162, 5.285], [9.141, 1.09, 8.612], [9.542, 6.713, 6.163], [4.568, 0.972, 13.701], [3.537, 4.511, 7.378], [4.027, 1.262, 10.258], [5.674, 1.831, 11.8], [10.513, 4.829, 9.885], [3.166, 1.264, 7.77], [1.465, 8.93, 7.41], [0.685, 2.605, 11.244], [3.522, 7.608, 11.284], [2.218, 7.992, 5.085], [10.639, 0.182, 12.038], [7.159, 2.416, 11.875], [8.254, 5.712, 6.05], [1.548, 0.601, 9.849], [6.946, 0.243, 6.986], [1.314, 1.094, 11.405], [11.018, 7.755, 22.693], [4.015, 1.257, 21.124], [9.264, 3.661, 23.119], [9.267, -0.153, 21.604], [11.013, 1.26, 21.121], [5.766, -0.153, 21.607], [5.731, 4.203, 17.63], [9.276, 0.092, 19.48], [4.015, 6.505, 21.107], [2.266, 8.899, 23.125], [9.141, 5.344, 19.438], [9.27, 8.904, 23.125], [11.017, 3.978, 21.305], [7.517, 7.756, 22.697], [7.515, 9.232, 21.315], [2.268, 5.093, 21.587], [9.368, 7.904, 19.194], [2.36, 0.059, 19.304], [5.763, 8.903, 23.13], [5.782, 7.903, 19.199], [11.022, 6.506, 21.105], [4.017, 2.511, 22.705], [7.516, 2.514, 22.7], [9.264, 1.218, 23.076], [4.119, 1.544, 18.959], [11.015, 2.512, 22.703], [11.018, 9.232, 21.309], [9.647, 4.94, 15.816], [4.047, 0.097, 15.377], [9.163, 9.391, 17.852], [5.768, 1.216, 23.081], [5.784, 2.673, 19.226], [8.956, 4.178, 17.7], [2.267, -0.154, 21.603], [11.109, 1.417, 18.927], [2.313, 5.365, 19.445], [2.266, 6.457, 23.063], [10.989, 6.66, 19.061], [2.267, 3.655, 23.121], [2.406, 4.027, 17.785], [4.039, 2.983, 17.427], [5.249, 9.007, 15.572], [7.516, 3.979, 21.299], [9.269, 6.463, 23.058], [7.512, 1.258, 21.12], [4.018, 3.976, 21.307], [3.971, 6.859, 19.043], [9.267, 5.096, 21.585], [2.289, 2.632, 19.308], [5.768, 3.66, 23.121], [9.403, 2.578, 18.933], [4.016, 7.754, 22.695], [1.172, 2.324, 17.091], [7.486, 6.797, 19.008], [2.262, 1.212, 23.078], [5.744, 5.402, 19.431], [5.683, 4.546, 15.632], [7.422, 2.918, 17.374], [7.518, 6.508, 21.106], [3.992, 5.575, 17.524], [10.732, 0.043, 17.319], [4.692, 0.584, 17.181], [7.576, 0.15, 17.514], [2.025, 7.895, 19.224], [5.77, 6.462, 23.058], [7.543, 8.171, 17.411], [7.501, 1.543, 18.963], [4.016, 9.23, 21.311], [3.85, 8.65, 17.891], [5.766, 0.109, 19.437], [5.767, 5.094, 21.586], [5.831, 9.339, 17.712], [6.089, 8.371, 13.567], [3.135, 5.152, 14.201], [2.172, 0.218, 15.521], [10.962, 4.925, 17.839], [5.255, 2.838, 14.508], [8.646, 4.306, 14.167], [6.214, 5.615, 13.619], [7.444, 5.477, 17.511], [1.171, 0.907, 16.392], [2.632, 9.176, 18.658], [4.867, 6.831, 15.696], [4.14, 5.23, 12.406], [2.663, 1.024, 12.273]]}, "run_times": ["melt and quench of 2 cells with the learned potential PET-MAD, 64 runs (157 atoms): 2,013 to 5,368 s each on 4 vCPUs (AMD EPYC, Intel Xeon).", "r²SCAN relaxation, 124 runs (157 atoms): 107 to 749 s each on 16 vCPUs (AMD EPYC, Intel Xeon).", "HSE06 single point, 4 runs (157 atoms): 592 to 692 s each on 16 vCPUs (AMD EPYC)."]}